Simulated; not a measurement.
{"formula": "CoSnF6", "space_group": "R-3", "property": "lattice thermal conductivity", "of": {"temperature_K": 300}, "method": {"name": "the phonons' Boltzmann equation with three-phonon, four-phonon and isotope scattering but none by spins, and wave-like tunnelling between branches, on forces from r²SCAN+U", "program": "The DFT code, phono3py 4.13 and FourPhonon 1.3, with our own scripts for the force constants", "known_error": "In our test of r²SCAN near 300 K on 44 crystals that are bonded in three dimensions, it lay typically 13% above single crystals' measured values and 50% above polycrystals', and one in ten was off by a factor of 2. None of those was a metal or a magnet, or held hydrogen."}, "notes": ["Those differ slightly, which adds to the error of any difference between the runs, and can by itself fail a check.", "The crystal is taken as perfectly ordered, and any mixing of its elements on one kind of site, as in a solid solution, would usually lower the conductivity, and greatly if their masses differ widely.", "The conductivity is a mean over directions, for the perfect lattice as it is at 0 K, whether or not that survives to this temperature.", "The force constants were fitted to the forces in 84 randomly displaced supercells, with Born charges found by perturbation theory with PBEsol+U, on the crystal as relaxed in that, with a U of 3.32 eV on Co.", "The forces are those of the antiferromagnetic state that was calculated, at 0 K. Heat that the spins carry is left out, and so is their scattering of phonons. That scattering would lower the lattice's part, above all where the spins are disordered. In our test at 300 K, MnF₂, MnO and MnTe, and NiO and Fe₂O₃ with a U, came out at 0.7 to 1.4 times their measured conductivities, but Cr₂O₃ at 3.4 times.", "The strongest bonds set the cubic forces' share, which says little of a loosely held atom.", "The carriers' medians are weighted by the heat that each mode carries, and that of the free path needn't be the product of the other two. These medians follow whichever modes still carry the heat, so more scattering can raise them.", "Branches are counted from the lowest at each wavevector.", "The phonons' mesh has 1,089 wavevectors, and a listed mode's share of the heat is that of all its equivalent wavevectors together. The modes nearest Γ also stand for the longer waves that the mesh misses, so their shares, and those of the lowest frequencies, depend on the mesh.", "Tunnelling between branches is in the conductivity, and is left out of the shares of the heat and of the medians.", "The grains' walls are taken to scatter every phonon. The values by axis within one grain have the bulk crystal's tunnelling.", "The heat capacity and the diffusivity too are the vibrations' alone.", "Wavevectors q are in the reciprocal axes of the conventional cell.", "The values leave out spin–orbit coupling.", "The remaining notes are on the crystal's structure and ground state.", "In our tests on five chlorides and bromides, the gap in r²SCAN with a U was up to 1.5 eV too narrow. We have tested no fluoride, whose gap may be several eV too narrow.", "r²SCAN+U can choose the wrong magnetic order, or give one to a crystal that really has none."], "values": {"conductivity_W_per_m_K": 5.5, "conductivity_by_axis_W_per_m_K": {"a": 4.8, "b": 4.8, "c": 6.9}, "isotopically_pure_conductivity_W_per_m_K": 5.5, "conductivity_in_100_nm_grains_W_per_m_K": 4.3, "conductivity_by_axis_within_one_100_nm_grain_W_per_m_K": {"a": 3.9, "b": 3.9, "c": 5.2}, "frequency_below_which_heat_is_carried_in_100_nm_grains_cm-1": {"50%": 67, "90%": 168}, "percent_of_heat_by_the_lowest_three_branches_in_100_nm_grains": 83, "lattice_thermal_diffusivity_mm2_per_s": 2.1, "isochoric_heat_capacity_MJ_per_m3_K": 2.58, "heat_carriers": {"median_free_path_nm": 17, "median_speed_km_per_s": 2.8, "median_lifetime_ps": 6.2, "percent_of_heat_capacity_that_carries_half_the_heat": 2.4}, "frequency_below_which_heat_is_carried_cm-1": {"50%": 59, "90%": 143}, "percent_of_heat_by_frequency_cm-1": {"0 to 25": 15, "25 to 50": 26, "50 to 75": 27, "75 to 100": 17, "100 to 125": 3, "125 to 150": 2, "150 to 175": 2, "175 to 200": 2, "200 to 225": 1, "over 225": 5}, "percent_of_heat_by_branch": {"1": 37, "2": 31, "3": 18, "4": 1, "5": 1, "6": 2, "7 to 24": 9}, "modes_that_carry_the_most_heat": [{"branch": 1, "at": "q = (1/11, 0, 0)", "equivalent_wavevectors": 6, "frequency_cm-1": 16, "speed_km_per_s": 3.6, "lifetime_ps": 59, "percent_of_heat": 5.0}, {"branch": 2, "at": "q = (1/11, 0, 0)", "equivalent_wavevectors": 6, "frequency_cm-1": 17, "speed_km_per_s": 3.6, "lifetime_ps": 44, "percent_of_heat": 3.9}, {"branch": 2, "at": "q = (0, 1/11, 1/3)", "equivalent_wavevectors": 6, "frequency_cm-1": 23, "speed_km_per_s": 3.2, "lifetime_ps": 36, "percent_of_heat": 2.5}, {"branch": 3, "at": "q = (1/11, 0, 0)", "equivalent_wavevectors": 6, "frequency_cm-1": 26, "speed_km_per_s": 4.6, "lifetime_ps": 16, "percent_of_heat": 2.3}, {"branch": 1, "at": "q = (0, 1/11, 1/3)", "equivalent_wavevectors": 6, "frequency_cm-1": 21, "speed_km_per_s": 2.5, "lifetime_ps": 39, "percent_of_heat": 1.6}, {"branch": 1, "at": "q = (1/11, 0, 1/3)", "equivalent_wavevectors": 6, "frequency_cm-1": 18, "speed_km_per_s": 1.8, "lifetime_ps": 60, "percent_of_heat": 1.3}, {"branch": 3, "at": "q = (0, 0, 1/3)", "equivalent_wavevectors": 2, "frequency_cm-1": 33, "speed_km_per_s": 4.0, "lifetime_ps": 22, "percent_of_heat": 1.1}, {"branch": 2, "at": "q = (1/11, 1/11, 1/3)", "equivalent_wavevectors": 6, "frequency_cm-1": 33, "speed_km_per_s": 3.5, "lifetime_ps": 17, "percent_of_heat": 1.1}], "heat_capacity_weighted_anharmonic_linewidth_percent_of_frequency": 3.1, "cubic_forces_at_classical_thermal_displacements_percent_of_harmonic": 19, "four_phonon_percent_of_heat_carrying_phonons_scattering": 14, "tunnelling_percent_of_conductivity": 6}, "structure": {"cell": {"a": 5.183, "c": 13.849}, "sites": [["Co", "3a", 0, 0, 0], ["Sn", "3b", 0, 0, 0.5], ["F", "18f", 0.0066, 0.3738, 0.2489]], "relaxed_in": "r²SCAN+U (U = 2.3 eV on Co)", "starting_structure": "a calculated one from the Materials Project"}, "ground_state": {"method": "r²SCAN+U", "program": "dft", "energy_above_hull_meV_per_atom": 0, "magnetic_order": "antiferromagnetic"}, "notes_on_the_results": {"notes": ["The conductivity would be 16% higher without four-phonon scattering, and 1% lower in the relaxation-time approximation.", "Our own correction for the longest sound waves, which phono3py's mesh samples poorly, gives 8% of the conductivity.", "Tunnelling isn't calculated again for the mean values without four-phonon scattering, with one isotope of each element and in grains, but is held at 0.34 W/(m K).", "By the fitted force constants, the lowest optical mode at Γ is 122 cm⁻¹, with 100% of its kinetic energy on F; and the lowest mode of the waves that double the cell, at q = (0, 1/2, 1), is 54 cm⁻¹, with 45% of its kinetic energy on Sn, 31% on F and 24% on Co.", "A separate calculation of its harmonic spectrum, by frozen waves, found no imaginary mode at its own wavevectors."]}, "run_times": {"this_property": ["Drawing of randomly displaced supercells: 2 s on 4 vCPUs (AMD EPYC).", "r²SCAN+U single point, 87 runs (spin-polarised): from 17 s (48 atoms, 6 k-points) to 4.6 min (80 atoms, 6 k-points) on 16 vCPUs (AMD EPYC), summing to 83 min.", "r²SCAN+U single point (64 atoms, 6 k-points, spin-polarised): 4.7 min on 16 vCPUs (AMD EPYC).", "PBEsol+U single point, 4 runs (16 atoms, spin-polarised): from 7 s (32 k-points, light settings) to 9 s (49 k-points) on 4 vCPUs (AMD EPYC), summing to 33 s.", "PBEsol+U single point (16 atoms, 196 k-points, spin-polarised): 9 s on 16 vCPUs (AMD EPYC).", "PBEsol+U search for the lowest filling of the orbitals, 2 runs (16 atoms, 16 k-points, spin-polarised, light settings): 4 to 27 s each on 4 vCPUs (AMD EPYC).", "PBEsol+U relaxation (16 atoms, 49 k-points, spin-polarised, 7 steps): 12 s on 16 vCPUs (AMD EPYC).", "PBEsol+U single point with band energies, 2 runs (16 atoms, 196 k-points, spin-polarised): 9 s (bands at 47 k-points) and 9 s (bands at 10 k-points) on 16 vCPUs (AMD EPYC).", "PBEsol+U DFPT permittivity and Born charges with their ground state (16 atoms, 75 k-points, 144-point k-mesh for the field's response in a reduced basis, spin-polarised): 2.1 min on 16 vCPUs (AMD EPYC).", "phono3py and FourPhonon, phonon Boltzmann transport with three-phonon scattering and randomly sampled four-phonon processes, after a fit of force constants to given forces (8 atoms, 1,089 three-phonon q-points): 3.5 min on 16 vCPUs (AMD EPYC).", "Together these used 25 vCPU-hours."]}}